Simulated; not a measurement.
{"series": "surface segregation, as the crystal changes (dopant: Mg; its sublattice: cation sites; face: (001)-2×2; cover: H)", "what_changes": "the crystal", "about": "These values are gathered from the members' own records, and the series may have further members that aren't given here. A pair of members is compared in the methods that have both. The methods disagree on it if two put it in opposite orders, each by more than any stated margin, and it's otherwise too close to tell if one is within that margin. Signs are counted likewise. A percentage is null where the mean size is within the margin. Agreement between methods doesn't show that they're right.", "quantities": [{"quantity": "the segregation energy from a deep layer to the lowest site in the outermost layer of the atoms that it replaces, with any cover left in place, in eV", "methods_and_checks": ["Plane-wave PAW DFT on slabs in the DFT code, with no zero-point terms. The structures were relaxed with r²SCAN+rVV10, and any other method is a single point on those. This sort of step missed our check against measurements. Against 6 measured segregation enthalpies on Si(001) and Ge(001), r²SCAN+rVV10 was off by 0.29 eV on average (53% of their mean size), and too low in 4. On the same structures the error was 0.30 eV (53%) in HSE06-D3(BJ), 0.26 eV (47%) in rev-vdW-DF2, 0.28 eV (51%) in RPBE. Of 9 differences over 0.3 eV between those cases, r²SCAN+rVV10 had the right sign in 8, and was off by 0.39 eV (72%) on average. The references are all one laboratory's, from growth that may not have reached equilibrium, and no compound was checked. RPBE has no dispersion term, so can put a state that dispersion binds, as it does a large adsorbed molecule, far too high. The methods' agreement is therefore also counted without it. "], "members": [{"member": "GaP", "note": "Its own record lists a doubt.", "r²SCAN+rVV10": -0.5, "HSE06-D3(BJ)": -0.55, "rev-vdW-DF2": -0.46, "RPBE": -0.47}, {"member": "InP", "note": "Its own record lists a doubt. The program warned of one of its states in HSE06-D3(BJ).", "r²SCAN+rVV10": -0.27, "HSE06-D3(BJ)": -0.32, "rev-vdW-DF2": -0.23, "RPBE": -0.27}], "agreement": {"margin": 0.03, "all methods but RPBE": {"on_each_member's_sign": {"agree": 2, "disagree": 0}, "on_each_pair's_order": {"agree": 1, "disagree": 0}}, "all methods": {"on_each_member's_sign": {"agree": 2, "disagree": 0}, "on_each_pair's_order": {"agree": 1, "disagree": 0}}, "HSE06-D3(BJ) against r²SCAN+rVV10": {"on_each_member's_sign": {"agree": 2, "disagree": 0}, "on_each_pair's_order": {"agree": 1, "disagree": 0}, "mean_difference": -0.05, "mean_absolute_difference_as_percent_of_the_mean_size": 13.0, "mean_absolute_difference_in_changes_between_members_as_percent_of_their_mean_size": 0.0}, "rev-vdW-DF2 against r²SCAN+rVV10": {"on_each_member's_sign": {"agree": 2, "disagree": 0}, "on_each_pair's_order": {"agree": 1, "disagree": 0}, "mean_difference": 0.04, "mean_absolute_difference_as_percent_of_the_mean_size": 10.4, "mean_absolute_difference_in_changes_between_members_as_percent_of_their_mean_size": 0.0}, "RPBE against r²SCAN+rVV10": {"on_each_member's_sign": {"agree": 2, "disagree": 0}, "on_each_pair's_order": {"agree": 1, "disagree": 0}, "mean_difference": 0.015, "mean_absolute_difference_as_percent_of_the_mean_size": 3.9, "mean_absolute_difference_in_changes_between_members_as_percent_of_their_mean_size": 13.0}}}, {"quantity": "the segregation energy from a deep layer to the lowest site in the second outermost layer of the atoms that it replaces, with any cover left in place, in eV", "methods_and_checks": ["Plane-wave PAW DFT on slabs in the DFT code, with no zero-point terms. The structures were relaxed with r²SCAN+rVV10, and any other method is a single point on those. This sort of step missed our check against measurements. Against 6 measured segregation enthalpies on Si(001) and Ge(001), r²SCAN+rVV10 was off by 0.29 eV on average (53% of their mean size), and too low in 4. On the same structures the error was 0.30 eV (53%) in HSE06-D3(BJ), 0.26 eV (47%) in rev-vdW-DF2, 0.28 eV (51%) in RPBE. Of 9 differences over 0.3 eV between those cases, r²SCAN+rVV10 had the right sign in 8, and was off by 0.39 eV (72%) on average. The references are all one laboratory's, from growth that may not have reached equilibrium, and no compound was checked. RPBE has no dispersion term, so can put a state that dispersion binds, as it does a large adsorbed molecule, far too high. The methods' agreement is therefore also counted without it. "], "members": [{"member": "GaP", "note": "Its own record lists a doubt.", "r²SCAN+rVV10": -0.4, "HSE06-D3(BJ)": -0.42, "rev-vdW-DF2": -0.38, "RPBE": -0.42}, {"member": "InP", "note": "Its own record lists a doubt. The program warned of one of its states in HSE06-D3(BJ).", "r²SCAN+rVV10": -0.26, "HSE06-D3(BJ)": -0.28, "rev-vdW-DF2": -0.24, "RPBE": -0.29}], "agreement": {"margin": 0.03, "all methods but RPBE": {"on_each_member's_sign": {"agree": 2, "disagree": 0}, "on_each_pair's_order": {"agree": 1, "disagree": 0}}, "all methods": {"on_each_member's_sign": {"agree": 2, "disagree": 0}, "on_each_pair's_order": {"agree": 1, "disagree": 0}}, "HSE06-D3(BJ) against r²SCAN+rVV10": {"on_each_member's_sign": {"agree": 2, "disagree": 0}, "on_each_pair's_order": {"agree": 1, "disagree": 0}, "mean_difference": -0.02, "mean_absolute_difference_as_percent_of_the_mean_size": 6.1, "mean_absolute_difference_in_changes_between_members_as_percent_of_their_mean_size": 0.0}, "rev-vdW-DF2 against r²SCAN+rVV10": {"on_each_member's_sign": {"agree": 2, "disagree": 0}, "on_each_pair's_order": {"agree": 1, "disagree": 0}, "mean_difference": 0.02, "mean_absolute_difference_as_percent_of_the_mean_size": 6.1, "mean_absolute_difference_in_changes_between_members_as_percent_of_their_mean_size": 0.0}, "RPBE against r²SCAN+rVV10": {"on_each_member's_sign": {"agree": 2, "disagree": 0}, "on_each_pair's_order": {"agree": 1, "disagree": 0}, "mean_difference": -0.025, "mean_absolute_difference_as_percent_of_the_mean_size": 7.6, "mean_absolute_difference_in_changes_between_members_as_percent_of_their_mean_size": 7.1}}}]}